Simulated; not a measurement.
{"formula": "CrMnAlB2", "space_group": "Amm2", "property": "magnetocrystalline anisotropy and orbital moments", "method": {"name": "r²SCAN with spin–orbit coupling, in the projected form, by second variation, summed by tetrahedra", "program": "dft", "known_error": "On 20 ferromagnetic metals in our tests, given their measured structures and orders, it had the measured easy direction for 16 and the anisotropy constant within a factor of two for 10, but another order can reverse its sign. r²SCAN has no unique form for spins that can tilt. On 60 random magnets with small cells, in the DFT code but with smearing, older PAW data and coarser k-meshes, the spin–orbit part in its multicollinear form, which we trust less, differed from the projected form's by a median of 21%, and had the other sign for 6. In the projected form, second variation came within 10% of self-consistent runs for 56 of the 58 of those that had both."}, "notes": ["The anisotropy is for 0 K, and includes the dipolar energy. We haven't tested the orbital moments against measurements.", "The remaining notes are on the crystal's structure and ground state.", "r²SCAN can give a metal moments that are too large, or that the real one lacks, and can choose the wrong order."], "caution": "The crystal's structure or ground state is in some doubt; see the notes after the results.", "structure": {"cell": {"a": 2.948, "b": 2.906, "c": 10.958}, "sites": [["Cr", "2a", 0, 0, 0], ["Mn", "2a", 0, 0, 0.2963], ["Al", "2b", 0.5, 0, 0.6484], ["B", "2b", 0.5, 0, 0.444], ["B", "2b", 0.5, 0, 0.855]], "relaxed_in": "r²SCAN", "starting_structure": "a calculated one from the Open Quantum Materials Database"}, "values": {"anisotropy_constant_MJ_per_m3": 0.044, "anisotropy_energy_meV_per_magnetic_atom": 0.0065, "easy_axis": "[0 1 0.22]", "hard_axis": "[0 1 −0.32]", "direction_is_clear_of_the_k_point_error": true, "orbital_moments_μB": {"spins along [0 1 0.22]": {"Cr": 0.002, "Mn": 0.012}, "spins along a": {"Cr": 0.002, "Mn": 0.011}}}, "ground_state": {"method": "r²SCAN", "program": "dft", "energy_above_hull_meV_per_atom": null, "magnetic_order": "antiferromagnetic"}, "notes_on_the_results": {"notes": ["In the calculated order, spins are opposed in half of the Cr–Mn pairs at 2.66 Å and in all of the Cr–Cr pairs at 2.91 Å. The real crystal's pattern can be another.", "Spin–orbit coupling is added to the collinear state by second variation. In r²SCAN the spin moments within atomic spheres are Cr ±0.58, Mn ±1.98 μB. The magnetic atoms are taken to be those of Cr and Mn.", "The easiest direction is [0 1 0.22]. Spins along a cost 0.0065 meV per magnetic atom more, and along [0 1 −0.32], the hardest, 0.0341. The barrier between the first two is K = 0.044 MJ/m³, to within about 0.016 from the k-points and how they are summed. The order has less symmetry than the crystal, and this is for the domain whose spins are reversed by the shortest step along [0 1 −1] and kept by that along [011].", "In meV per magnetic atom, the energy along a less that along [0 1 0.22] is made of +0.0265 from spin–orbit coupling in second variation with smearing, +0.0023 from removing the smearing and −0.0223 from the dipolar fields between the atoms (without a sample's shape). Half the change in each element's spin–orbit energy is Cr +0.0086, Mn +0.0154, Al +0.0019, B +0.0001. That splits what two elements cause together equally between them, and would add up to the first part if second order were exact.", "Orbital moments are means over a site's atoms, projected on orthogonalised (Löwdin) atomic orbitals, in second variation, and positive where parallel to the atom's spin.", "The dipolar part is summed over the spin density of the run without spin–orbit coupling. It leaves out each atom's field on itself, taking an atom to be all the points that lie nearest to it. With touching spheres as the atoms, it would be −0.0196 meV per magnetic atom, in place of −0.0223.", "In its projected form, r²SCAN sees the spin density only along the direction that is being tested, so a tilt of the spins away from that direction has no exchange field.", "The finest k-mesh has 3,200 points. The directions' energies are summed on it by tetrahedra, which have no smearing but converge more slowly with the k-mesh. The density, the spin and orbital moments and the elements' shares have a Gaussian smearing of 0.1 eV. The PAW data and the cutoff, of 528 eV, are the defaults of the DFT code.", "The remaining notes are on the crystal's structure and ground state.", "In its magnetic order, a distortion strains the crystal by up to 0.2% and shifts atoms by up to 0.01 Å, which is averaged out in the structure that is given."]}, "run_times": {"this_property": ["r²SCAN single point (10 atoms, 400 k-points, spin-polarised): 51 s on 4 vCPUs (Intel Xeon).", "NumPy and SciPy, dipolar sum over the spin density: 6 s on 4 vCPUs (Intel Xeon).", "r²SCAN single point with force-theorem magnetic anisotropy, continued from the converged state (10 atoms, 400 k-points, 3,200-point k-mesh for the non-self-consistent bands, spin-polarised): 13 min on 4 vCPUs (Intel Xeon).", "Together these used 54 vCPU-minutes."]}}